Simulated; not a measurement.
{"formula": "BiAs3", "space_group": "Pmm2", "property": "band gap", "method": {"name": "HSE06, without phonons or spin–orbit coupling, but for the values that name the coupling", "program": "dft", "known_error": "In our tests HSE06 closed several narrow gaps, of up to 0.3 eV, and an optical one of 0.75 eV. A zero can also be false where the real crystal has a lower symmetry."}, "caution": "The crystal's structure or ground state is in some doubt; see the notes after the results.", "values": {"band_gap_eV": 0.0, "band_gap_with_spin_orbit_eV": 0.0}, "structure": {"cell": {"a": 3.883, "b": 5.741, "c": 4.525}, "sites": [["Bi", "1a", 0, 0, 0], ["As", "1b", 0, 0.5, 0.1395], ["As", "1c", 0.5, 0, 0.5769], ["As", "1d", 0.5, 0.5, 0.4944]], "relaxed_in": "r²SCAN+rVV10", "starting_structure": "a calculated one from the Alexandria database"}, "ground_state": {"method": "r²SCAN+rVV10", "program": "dft", "energy_above_hull_meV_per_atom": 78, "band_gap_eV": 0.0, "band_gap_with_spin_orbit_eV": 0.0, "magnetic_order": "none"}, "notes_on_the_results": {"notes": ["The valence and conduction bands overlap, by at least 0.52 eV.", "When HSE06 is made self-consistent with spin–orbit coupling, any gap is still under 0.05 eV.", "The remaining notes are on the crystal's structure and ground state.", "Another structure of this formula, one from Alexandria in space group R-3m, lies 50 meV per atom below the crystal."]}, "run_times": {"this_property": ["HSE06 single point with band energies (4 atoms, 180 k-points, bands at 12 k-points): 25 s on 16 vCPUs (Intel Xeon).", "HSE06+SOC single point with band energies (4 atoms, 180 k-points, bands at 2 k-points): 83 s on 16 vCPUs (AMD EPYC).", "Together these used 29 vCPU-minutes."]}}